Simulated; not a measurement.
{"formula": "CuAlSe2", "space_group": "I-42d", "property": "effective masses", "method": {"name": "r²SCAN without spin–orbit coupling or phonons, as the bare bands' conductivity masses, averaged over each edge's carriers at 300 K", "program": "The DFT code and BoltzTraP2 26.3.1", "known_error": "In our tests against HSE06 with spin–orbit coupling, r²SCAN's mean masses were 8% off for the electrons of 12 semiconductors and 13% off for the holes of nine, which were mostly too light."}, "notes": ["A carrier's mass is the harmonic mean over directions.", "The distance to the next band is the least at one k-point, among the states within 0.1 eV of the edge.", "The remaining notes are on the crystal's structure and ground state.", "r²SCAN puts Cu's and Ag's filled d levels too high, so such a compound's gap is typically 0.6 to 1.1 eV too narrow, and can close."], "values": {"electron_mass_mₑ": 0.16, "electron_masses_by_direction_mₑ": {"in the ab plane": 0.17, "along c": 0.16}, "electron_density_of_states_mass_mₑ": 0.16, "effective_density_of_conduction_states_at_300_K_per_cm3": 1.6e+18, "conduction_bottom_at": "Γ", "distance_to_the_next_conduction_band_eV": 0.53, "hole_mass_mₑ": 0.98, "hole_masses_by_direction_mₑ": {"in the ab plane": 1.2, "along c": 0.72}, "hole_density_of_states_mass_mₑ": 1.0, "effective_density_of_valence_states_at_300_K_per_cm3": 2.6e+19, "valence_top_at": "Γ", "distance_to_the_next_valence_band_eV": 0.09}, "structure": {"cell": {"a": 5.595, "c": 11.046}, "sites": [["Cu", "4a", 0, 0, 0], ["Al", "4b", 0, 0, 0.5], ["Se", "8d", 0.2526, 0.25, 0.125]], "relaxed_in": "r²SCAN", "starting_structure": "a measured one from the Crystallography Open Database"}, "ground_state": {"method": "r²SCAN", "program": "dft", "energy_above_hull_meV_per_atom": 0, "magnetic_order": "none"}, "run_times": {"this_property": ["r²SCAN single point with band energies, 2 runs (8 atoms, 75 k-points): 14 s (bands at 38 k-points) and 25 s (bands at 71 k-points) on 4 vCPUs (Intel Xeon).", "r²SCAN single point with band energies, 4 runs (8 atoms, 75 k-points): from 18 s (bands at 170 k-points) to 27 s (bands at 320 k-points) on 16 vCPUs, summing to 90 s.", "BoltzTraP2, band interpolation and Boltzmann transport (8 atoms, 4 bands, 478 irreducible k-points): 19 s on 4 vCPUs (AMD EPYC).", "Together these used 28 vCPU-minutes."]}}